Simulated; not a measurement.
{"formula": "CoPdO2", "space_group": "R-3m", "property": "the elastic constants, and the bulk, shear and Young's moduli, in HSE06+D3", "method": {"name": "small strains in HSE06, starting from the crystal as relaxed in HSE06+D3", "program": "dft", "run_in": "HSE06+D3", "as_run": ["The DFT code strained the relaxed crystal in HSE06+D3. Its stresses are corrected for a coarse k-mesh by runs of r²SCAN+rVV10. r²SCAN has next to no gap there, so that correction is rough."], "by_quantity": ["bulk modulus: HSE06+D3, Hill's mean"], "in_general": "The crystal is relaxed in HSE06, with D3 dispersion if its ground state is in HSE06+D3 or has layers, chains or molecules, and strained slightly along each independent direction, in its magnetic order. Each cell's atoms are relaxed on a coarse k-mesh, and r²SCAN's change of stress on a fine one corrects for that, except in magnetic, correlated or nearly gapless insulators. The moduli are Hill's means at 0 K. The DFT code relaxes the crystal and each strained cell's atoms, and gives the stresses. Our own scripts combine them and fit the constants.", "caveats": ["Those differ slightly, which adds to the error of any difference between the runs, and can by itself fail a check."]}, "caution": "Some of these results are doubtful; see the notes after them.", "values": {"bulk_modulus_in_HSE06+D3_in_GPa": 247, "shear_modulus_in_HSE06+D3_in_GPa": 107, "Young's_modulus_in_HSE06+D3_in_GPa": 279}, "structure": {"cell": {"a": 2.801, "c": 17.539}, "sites": [["Co", "3a", 0, 0, 0], ["Pd", "3b", 0, 0, 0.5], ["O", "6c", 0, 0, 0.3876]], "relaxed_in": "HSE06+D3", "starting_structure": "a calculated one from the Materials Project"}, "notes_on_the_results": {"notes": ["The DFT code strained the relaxed crystal in HSE06+D3. Its stresses are corrected for a coarse k-mesh by runs of r²SCAN+rVV10. r²SCAN has next to no gap there, so that correction is rough.", "Elastic constants in GPa (atoms relaxed under strains of about 2%, x along a and y in the plane of a and b): C₁₁ = 378, C₁₂ = 141, C₁₃ = 143, C₃₃ = 689, C₄₄ = 65.5, C₁₄ = −5.5.", "A polycrystal, by Hill's mean: bulk modulus 247 GPa, shear modulus 107 GPa, Young's modulus 279 GPa, Poisson's ratio 0.31.", "With 1,323 k-points on the coarse mesh in place of 784, the bulk and shear moduli are 247 and 109 GPa, and single strains' stiffnesses move by up to 6%.", "Held at the hybrid's lattice and not its own, and with its atoms relaxed, r²SCAN+rVV10 gives a bulk modulus of 261 GPa and a shear modulus of 97.2 GPa."], "on_the_method": {"caveats": ["With 1,323 k-points on the coarse mesh in place of 784, the bulk and shear moduli are 247 and 109 GPa, and single strains' stiffnesses move by up to 6%."]}}, "run_times": {"this_calculation": ["r²SCAN+rVV10 relaxation in a fixed cell for the elastic constants, 5 runs (4 atoms, 26×26×26 k-mesh): from 47 s (3 steps) to 2.0 min (5 steps) on 16 vCPUs, summing to 7.0 min.", "HSE06+D3 relaxation in a fixed cell for the elastic constants, 4 runs (4 atoms, 784 k-points): from 2.6 min (3 steps) to 7.7 min (2 steps) on 16 vCPUs, summing to 20 min.", "r²SCAN+rVV10 single point for the elastic constants, 8 runs (4 atoms): from 9 s (784 k-points) to 14 s (1,323 k-points) on 4 vCPUs (AMD EPYC), summing to 98 s.", "r²SCAN+rVV10 single point for the elastic constants, 4 runs (4 atoms, 26×26×26 k-mesh): 30 to 49 s each on 16 vCPUs, summing to 2.9 min.", "HSE06+D3 single point for the elastic constants, 4 runs (4 atoms, 1,323 k-points): 2.1 to 8.9 min each on 16 vCPUs, summing to 19 min.", "Together these used 13 vCPU-hours."]}}